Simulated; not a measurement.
{"formula": "ZrGa2", "space_group": "Cmmm", "property": "surface energy and work function", "of": {"face": "(0 0 1)", "terminations": ["3 Ga, with Zr2Ga at 2.06 Å beneath it as cut", "Zr2Ga, with 3 Ga at 2.06 Å beneath it as cut"]}, "method": {"name": "r²SCAN on a slab", "program": "dft", "known_error": "In our r²SCAN tests, work functions were 0.2 eV too low on average and up to 0.7 (37 faces of 16 crystals), and five elements' mean surface energies within 21% of measurement; compounds' are untested."}, "notes": ["The surface stress is rough: in our test on one face of a metal, it went from 0.8 to 1.9 N/m with the mesh and the thickness.", "The cut breaks 31.1 Zr–Ga (2.83 to 3.03 Å) and 15.6 Ga–Ga (2.87 to 3.10 Å) bonds per nm², for the two new faces together.", "The slab's two sides differ, so its energy and stress are their means, and any pair of numbers is in the order of the terminations.", "The slab is bare and stoichiometric. A learned potential (PET-OMat) chose its cut and starting positions, from which r²SCAN relaxed it, with its middle held. A reconstruction may have been missed, and no other thickness was tried.", "The remaining notes are on the crystal's structure and ground state.", "A real form can lie above another if it is made at high pressure or temperature. DFT can also misrank two forms, as r²SCAN puts rutile above anatase, and hcp Co above bcc."], "values": {"mean_surface_energy_J_per_m2": 1.92, "work_function_eV": [4.06, 4.22], "mean_tensile_surface_stress_averaged_over_directions_N_per_m": 1.3, "outer_atoms_move_out_from_slab_middle_A": [{"Ga": {"least": -0.09, "greatest": 0.1}}, {"Zr": -0.1, "Ga": 0.07}]}, "structure": {"cell": {"a": 3.98, "b": 12.92, "c": 4.131}, "sites": [["Zr", "4i", 0, 0.3506, 0], ["Ga", "2a", 0, 0, 0], ["Ga", "2c", 0.5, 0, 0.5], ["Ga", "4j", 0, 0.1789, 0.5]], "relaxed_in": "r²SCAN", "starting_structure": "a measured one from the Crystallography Open Database", "slab": {"atoms": 24, "thickness_A": 16.5, "surface_cell": {"a": 3.98, "b": 6.76, "gamma": 107.1}}}, "ground_state": {"method": "r²SCAN", "program": "dft", "energy_above_hull_meV_per_atom": 26, "magnetic_order": "none"}, "notes_on_the_results": {"notes": ["Another cut of this face gives 1.8 J/m².", "The remaining notes are on the crystal's structure and ground state.", "The crystal lies 26 meV per atom above another structure of this formula, one from our own calculations in space group Imma."]}, "run_times": {"this_property": ["The learned potential PET-OMat, first guess at the structure, which DFT may not use (6 atoms): 10 s on 4 vCPUs (AMD EPYC).", "The learned potential PET-OMat, screening and relaxations of candidate slabs, 3 runs (at most 112 atoms): from 53 s (1 face) to 3.0 min (13 faces) on 16 vCPUs (AMD EPYC), summing to 5.0 min.", "r²SCAN relaxation in a fixed cell, 5 runs (cell with vacuum): from 15 s (12 atoms, 90 k-points, 4 steps) to 73 s (24 atoms, 60 k-points, 7 steps) on 16 vCPUs (AMD EPYC), summing to 4.5 min.", "r²SCAN single point, 9 runs: from 11 s (6 atoms, 2,016 k-points) to 64 s (48 atoms, 56 k-points, cell with vacuum) on 16 vCPUs (AMD EPYC), summing to 5.1 min.", "r²SCAN single point (6 atoms, 1,792 k-points): 34 s on 4 vCPUs (AMD EPYC).", "Together these used 3.9 vCPU-hours.", "These runs were for 5 cuts of its faces together."]}}